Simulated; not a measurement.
{"formula": "FeIrP", "space_group": "F-43m", "property": "altermagnetism and spin splitting", "method": {"name": "r²SCAN", "program": "dft", "known_error": "Its classing of a given order agreed with a second analysis for all 137 antiferromagnets in our tests, so it is as sure as the calculated order and structure."}, "notes": ["In the calculated order, spins are opposed in half of the Fe–Fe pairs at 3.84 Å and in all at 5.43 Å. The real crystal's pattern can be another.", "The values leave out spin–orbit coupling.", "The remaining notes are on the crystal's structure and ground state.", "r²SCAN puts the magnetic metals Cr, Fe and Co too low in energy beside many of their compounds, so one that has been made can seem unstable, most of all where that element is among its competing phases.", "r²SCAN can give a metal moments that are too large, or that the real one lacks, and can choose the wrong order."], "caution": "The crystal's structure or ground state is in some doubt; see the notes after the results.", "values": {"is_altermagnet": false, "largest_spin_moment_within_a_sphere_μB": 2.03}, "structure": {"cell": {"a": 5.431}, "sites": [["Fe", "4a", 0, 0, 0], ["Ir", "4b", 0.5, 0.5, 0.5], ["P", "4c", 0.25, 0.25, 0.25]], "relaxed_in": "r²SCAN", "starting_structure": "a calculated one from the Alexandria database"}, "ground_state": {"method": "r²SCAN", "program": "dft", "energy_above_hull_meV_per_atom": 204, "magnetic_order": "antiferromagnetic"}, "notes_on_the_results": {"notes": ["It isn't an altermagnet, since a translation takes one spin's atoms to the other's, which makes the two spins' bands the same at every k-point. None of the orders that were searched is one.", "The remaining notes are on the crystal's structure and ground state.", "Another structure of this formula, one built by analogy with a form of FeCoP, in space group Pnma, lies 67 meV per atom below the crystal.", "In its magnetic order, a distortion strains the crystal by up to 1.0% and shifts atoms by up to 0.01 Å, which is averaged out in the structure that is given."]}}